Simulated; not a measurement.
{"formula": "MgCoO2", "space_group": "P2_1/m", "property": "lattice thermal conductivity", "of": {"temperature_K": 600}, "method": {"name": "the phonons' Boltzmann equation with three-phonon, four-phonon and isotope scattering but none by spins, and wave-like tunnelling between branches, on forces from r²SCAN+U", "program": "The DFT code, phono3py 4.13 and FourPhonon 1.3, with our own scripts for the force constants", "known_error": "In our test of r²SCAN near 300 K on 44 crystals that are bonded in three dimensions, it lay typically 13% above single crystals' measured values and 50% above polycrystals', and one in ten was off by a factor of 2. None of those was a metal or a magnet, or held hydrogen."}, "notes": ["The crystal is taken as perfectly ordered, and any mixing of its elements on one kind of site, as in a solid solution, would usually lower the conductivity, and greatly if their masses differ widely.", "The conductivity is a mean over directions, for the perfect lattice as it is at 0 K, whether or not that survives to this temperature.", "The force constants were fitted to the forces in 46 randomly displaced supercells, with Born charges found by perturbation theory with PBEsol+U, on the crystal as relaxed in that, with a U of 3.32 eV on Co.", "The forces are those of the antiferromagnetic state that was calculated, at 0 K. Heat that the spins carry is left out, and so is their scattering of phonons. That scattering would lower the lattice's part, above all where the spins are disordered. In our test at 300 K, MnF₂, MnO and MnTe, and NiO and Fe₂O₃ with a U, came out at 0.7 to 1.4 times their measured conductivities, but Cr₂O₃ at 3.4 times.", "The strongest bonds set the cubic forces' share, which says little of a loosely held atom.", "The carriers' medians are weighted by the heat that each mode carries, and that of the free path needn't be the product of the other two. These medians follow whichever modes still carry the heat, so more scattering can raise them.", "Branches are counted from the lowest at each wavevector.", "The phonons' mesh has 525 wavevectors, and a listed mode's share of the heat is that of all its equivalent wavevectors together. The modes nearest Γ also stand for the longer waves that the mesh misses, so their shares, and those of the lowest frequencies, depend on the mesh.", "Tunnelling between branches is in the conductivity, and is left out of the shares of the heat and of the medians.", "This cell is nearly made up of copies of a smaller one, whose branches it folds together, so tunnelling's share isn't settled. In our test, on structures that a learned potential relaxed and with its forces, practically pure MgO, Si and AlN in cells of 16 to 64 atoms got 11 to 25% less conductivity than in their own cells, and up to 22% of it counted as tunnelling, against under 1%.", "An element's sites are numbered in the order in which the structure lists them.", "The heat capacity and the diffusivity too are the vibrations' alone.", "Wavevectors q are in the reciprocal axes of the conventional cell.", "The remaining notes are on the crystal's structure and ground state.", "In our tests on oxides, the gap in r²SCAN with a U missed measured ones by 0.5 eV on average, and was about as often too wide as too narrow.", "r²SCAN+U can choose the wrong magnetic order, or give one to a crystal that really has none."], "values": {"conductivity_W_per_m_K": 6.9, "conductivity_by_axis_W_per_m_K": {"a": 6.0, "b": 8.4, "c": 6.4}, "principal_conductivities_W_per_m_K": [5.8, 6.5, 8.4], "isotopically_pure_conductivity_W_per_m_K": 6.9, "conductivity_in_100_nm_grains_W_per_m_K": 5.2, "conductivity_by_axis_within_one_100_nm_grain_W_per_m_K": {"a": 4.5, "b": 6.2, "c": 5.0}, "frequency_below_which_heat_is_carried_in_100_nm_grains_cm-1": {"50%": 119, "90%": 369}, "percent_of_heat_by_the_lowest_three_branches_in_100_nm_grains": 61, "lattice_thermal_diffusivity_mm2_per_s": 1.7, "isochoric_heat_capacity_MJ_per_m3_K": 4.1, "heat_carriers": {"median_free_path_nm": 23, "median_speed_km_per_s": 4.2, "median_lifetime_ps": 5.1, "percent_of_heat_capacity_that_carries_half_the_heat": 0.56}, "frequency_below_which_heat_is_carried_cm-1": {"50%": 93, "90%": 316}, "percent_of_heat_by_frequency_cm-1": {"0 to 50": 13, "50 to 100": 41, "100 to 150": 20, "150 to 200": 7, "200 to 250": 3, "250 to 300": 5, "300 to 350": 4, "350 to 400": 3, "400 to 450": 3, "over 450": 2}, "percent_of_heat_by_branch": {"1": 14, "2": 37, "3": 20, "4": 3, "5": 2, "6": 1, "7 to 48": 22}, "modes_that_carry_the_most_heat": [{"branch": 2, "at": "q = (0, 1/15, 0)", "equivalent_wavevectors": 2, "frequency_cm-1": 35, "speed_km_per_s": 4.7, "lifetime_ps": 86, "percent_of_heat": 5.8}, {"branch": 2, "at": "q = (0, 1/15, 1/5)", "equivalent_wavevectors": 4, "frequency_cm-1": 58, "speed_km_per_s": 4.6, "lifetime_ps": 25, "percent_of_heat": 3.1}, {"branch": 3, "at": "q = (1/7, 0, 0)", "equivalent_wavevectors": 2, "frequency_cm-1": 56, "speed_km_per_s": 8.0, "lifetime_ps": 15, "percent_of_heat": 2.6}, {"branch": 3, "at": "q = (1/7, 1/15, 0)", "equivalent_wavevectors": 4, "frequency_cm-1": 80, "speed_km_per_s": 7.6, "lifetime_ps": 7.9, "percent_of_heat": 2.4}, {"branch": 2, "at": "q = (2/7, 1/15, 0)", "equivalent_wavevectors": 4, "frequency_cm-1": 73, "speed_km_per_s": 4.5, "lifetime_ps": 26, "percent_of_heat": 2.3}, {"branch": 3, "at": "q = (0, 1/15, 0)", "equivalent_wavevectors": 2, "frequency_cm-1": 58, "speed_km_per_s": 7.6, "lifetime_ps": 13, "percent_of_heat": 2.2}, {"branch": 1, "at": "q = (1/7, 1/15, −1/5)", "equivalent_wavevectors": 4, "frequency_cm-1": 56, "speed_km_per_s": 4.4, "lifetime_ps": 19, "percent_of_heat": 2.1}, {"branch": 2, "at": "q = (1/7, 1/15, 0)", "equivalent_wavevectors": 4, "frequency_cm-1": 46, "speed_km_per_s": 4.5, "lifetime_ps": 19, "percent_of_heat": 2.0}], "heat_capacity_weighted_anharmonic_linewidth_percent_of_frequency": 3.5, "cubic_forces_at_classical_thermal_displacements_percent_of_harmonic": 22, "four_phonon_percent_of_heat_carrying_phonons_scattering": 10, "tunnelling_percent_of_conductivity": null}, "structure": {"cell": {"a": 7.312, "b": 2.997, "c": 7.345, "beta": 109.43}, "sites": [["Mg", "2e", 0.0616, 0.25, 0.1891], ["Mg", "2e", 0.8117, 0.25, 0.4344], ["Co", "2e", 0.3124, 0.25, 0.94], ["Co", "2e", 0.5637, 0.25, 0.6857], ["O", "2e", 0.0603, 0.25, 0.685], ["O", "2e", 0.3072, 0.25, 0.439], ["O", "2e", 0.5646, 0.25, 0.1895], ["O", "2e", 0.8178, 0.25, 0.936]], "relaxed_in": "r²SCAN+U (U = 2.3 eV on Co)", "starting_structure": "a calculated one from the Materials Project"}, "ground_state": {"method": "r²SCAN+U", "program": "dft", "energy_above_hull_meV_per_atom": 4, "magnetic_order": "antiferromagnetic"}, "notes_on_the_results": {"notes": ["The direction of the lowest principal value lies 11° from the normal to b and c.", "The conductivity would be 11% higher without four-phonon scattering, and unchanged in the relaxation-time approximation.", "Our own correction for the longest sound waves, which phono3py's mesh samples poorly, gives 12% of the conductivity.", "The grains' walls are taken to scatter every phonon. The conductivity in grains includes 1.00 W/(m K) of tunnelling, which was calculated again with the walls' scattering added to the modes' widths. The values by axis within one grain include tunnelling.", "Tunnelling isn't calculated again for the mean values without four-phonon scattering and with one isotope of each element, but is held at 0.99 W/(m K).", "By the fitted force constants, the lowest optical mode at Γ is 163 cm⁻¹, moving the atoms mostly along b, with 85% of its kinetic energy on Co (47% on Co2 and 38% on Co1) and 12% on O (10% on O3); and the lowest mode of the waves that double the cell, at q = (0, 0, 1/2), is 101 cm⁻¹, moving the atoms mostly along b, with 70% of its kinetic energy on Co (52% on Co1 and 17% on Co2) and 21% on O. A mode can be low because its atoms are heavy, so these shares needn't show which atom is held most loosely.", "A separate calculation of its harmonic spectrum, by frozen waves, found no imaginary mode at its own wavevectors."]}, "run_times": {"this_property": ["Drawing of randomly displaced supercells: 3 s on 4 vCPUs (AMD EPYC).", "r²SCAN+U single point, 24 runs (spin-polarised): from 94 s (128 atoms, 2 k-points) to 24 min (96 atoms, 12 k-points) on 4 vCPUs, summing to 2.4 h.", "r²SCAN+U single point, 21 runs (spin-polarised): from 33 s (96 atoms, 4 k-points) to 5.5 min (160 atoms, 2×2×2 k-mesh) on 16 vCPUs, summing to 39 min.", "r²SCAN+U single point, 5 runs (4 k-points, spin-polarised): from 5 s (128 atoms) to 6 s (160 atoms) on one H100 GPU, summing to 29 s.", "PBEsol+U single point, 3 runs (32 atoms, spin-polarised): from 25 s (36 k-points) to 4.8 min (140 k-points) on 4 vCPUs, summing to 5.7 min.", "PBEsol+U search for the lowest filling of the orbitals (32 atoms, 10 k-points, spin-polarised, light settings): 62 s on 4 vCPUs (Intel Xeon 6975P-C).", "PBEsol+U relaxation (32 atoms, 36 k-points, spin-polarised, 6 steps): 16 s on 16 vCPUs (Intel Xeon).", "PBEsol+U single point with band energies (32 atoms, 140 k-points, bands at 82 k-points, spin-polarised): 73 s on 4 vCPUs (Intel Xeon 6975P-C).", "PBEsol+U single point with band energies (32 atoms, 140 k-points, bands at 33 k-points, spin-polarised): 4 s on one H100 GPU.", "PBEsol+U DFPT permittivity and Born charges with their ground state (32 atoms, 60 k-points, 240-point k-mesh for the field's response in a reduced basis, spin-polarised): 5.3 min on 32 vCPUs (AMD EPYC).", "phono3py and FourPhonon, phonon Boltzmann transport with three-phonon scattering and randomly sampled four-phonon processes, after a fit of force constants to given forces (16 atoms, 525 three-phonon q-points): 8.0 min on 16 vCPUs (AMD EPYC).", "Together these used 25 vCPU-hours and 33 s of an H100."]}}